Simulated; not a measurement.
{"formula": "AsI3", "space_group": "R-3", "property": "the cohesive energy", "method": {"name": "diffusion Monte Carlo on cohesion, starting from the crystal as relaxed in r²SCAN+rVV10", "program": "QMCPACK 4.4.0; Quantum ESPRESSO 7.5", "as_run": ["QMCPACK calculated the energy by diffusion Monte Carlo, with the nodes of LDA's orbitals, for the structure that r²SCAN+rVV10 relaxed, and moved no atom."], "by_quantity": ["cohesive energy: diffusion Monte Carlo"], "in_general": "Fixed-node diffusion Monte Carlo on LDA's orbitals with ccECP pseudopotentials, extrapolated from two supercells and two time steps, without vibrations or spin–orbit coupling. In our tests this set-up missed twelve simple crystals' measurements without zero-point energy (Goldzak et al., 2022) by 0.05 eV per atom on average and 0.12 at most. r²SCAN's average was 0.06. This set-up missed some compounds of Ti or later groups' metals by up to 0.8. Quantum ESPRESSO gives the crystal's orbitals and size corrections, and QMCPACK its energy. The free atoms are QMCPACK's on PySCF's orbitals, or PySCF's alone for H, Li, Be, Na and Mg. Our own scripts extrapolate the energies.", "caveats": ["The error is that of the walks' statistics and of the extrapolation from two supercells to an endless crystal, with an allowance for the fixed nodes and the pseudopotentials. That allowance, 0.06 eV per atom, mostly cancels between two forms of one formula. But a run scatters by about 0.02, or about its statistical error where that is larger, and such scatter doesn't cancel."]}, "notes": ["QMCPACK calculated the energy by diffusion Monte Carlo, with the nodes of LDA's orbitals, for the structure that r²SCAN+rVV10 relaxed, and moved no atom.", "The error is that of the walks' statistics and of the extrapolation from two supercells to an endless crystal, with an allowance for the fixed nodes and the pseudopotentials. That allowance, 0.06 eV per atom, mostly cancels between two forms of one formula. But a run scatters by about 0.02, or about its statistical error where that is larger, and such scatter doesn't cancel. The statistical error is a chosen aim, which longer walks would lower."], "caution": "Some of these results are doubtful; see the notes after them.", "values": {"cohesive_energy_by_diffusion_Monte_Carlo_in_eV_per_atom": 1.84, "correction_by_diffusion_Monte_Carlo_to_the_cohesive_energy_in_eV_per_atom": -0.21}, "structure": {"cell": {"a": 7.156, "c": 20.419}, "sites": [["As", "6c", 0, 0, 0.1824], ["I", "18f", 0.0055, 0.3251, 0.7495]], "relaxed_in": "r²SCAN+rVV10", "starting_structure": "a measured one from the Crystallography Open Database"}, "notes_on_the_results": {"notes": ["Cohesive energy by diffusion Monte Carlo: 1.84 ± 0.07 eV per atom, from free atoms with the same pseudopotentials, without zero-point motion.", "r²SCAN+rVV10 itself gives 2.05 eV per atom, so the correction by diffusion Monte Carlo is −0.21 ± 0.07.", "The walks were in supercells of 8 and 40 atoms at a time step of 0.025 Ha⁻¹, and in the smaller at 0.05 too. Their cohesive energies were first corrected in LDA, by +0.014 and −0.002 eV per atom for their k-points, and by −0.618 and −0.124 for their size, after Kwee, Zhang and Krakauer (2008). The extrapolation to an endless crystal then changes the larger's by +0.003, and that to no time step by −0.002. The walks' statistics alone give an error of 0.017. Spin–orbit coupling, which is left out, lowers the free atoms by about 0.24 eV per atom, by measured or calculated levels, so the cohesive energy of AsI₃ is too high by up to about that much, here and in a functional alike. In our tests this set-up bound solid S, Se, Br and I too weakly, by up to about 0.15 eV per atom once spin–orbit coupling was allowed for, so the cohesive energy of AsI₃ may be too low by as much."], "on_the_method": {"caveats": ["Spin–orbit coupling, which is left out, lowers the free atoms by about 0.24 eV per atom, by measured or calculated levels, so the cohesive energy of AsI₃ is too high by up to about that much, here and in a functional alike. In our tests this set-up bound solid S, Se, Br and I too weakly, by up to about 0.15 eV per atom once spin–orbit coupling was allowed for, so the cohesive energy of AsI₃ may be too low by as much."], "uncertainty_of_the_calculation": {"cohesive energy": "0.07 eV per atom"}}}, "run_times": {"this_calculation": ["Quantum ESPRESSO, LDA ground states without and with the KZK finite-size correction (8 atoms, 4×4×4 k-mesh, 110 Ry cutoff): 67 s on 16 vCPUs (AMD EPYC)."]}}